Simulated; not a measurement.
{"series": "Decomposition of MCp2Cl2 in the gas", "what_changes": "the metal M", "about": "These values are gathered from the members' own records, and the series may have further members that aren't given here. A pair of members is compared in the methods that have both. The methods disagree on it if two put it in opposite orders, each by more than any stated margin, and it's otherwise too close to tell if one is within that margin. Signs are counted likewise. A percentage is null where the mean size is within the margin. Agreement between methods doesn't show that they're right.", "quantities": [{"quantity": "log10 of the forward rate per second of the first step of decomposition, or of a ceiling on it, at 300 °C", "methods_and_checks": ["Single points in Gaussian bases in the DFT code, on PBE0-D3(BJ) structures, for the single steps that a search with the learned potential OrbMol-v2 found likeliest. Saddles have transition-state theory's rates, and bonds that break without one a ceiling, from rejoining at every collision. The rates are for 10 Pa of the vapour in 100 Pa of N2, and are forward ones alone, so less is lost where the products rejoin. Surfaces, chains and routes of several steps aren't counted, and can be far faster. Against 5 measured rates of silanes' and aluminium alkyls' eliminations at high pressure, the rates were off by a mean factor of 18.1 in ωB97M-V, 19.8 in PBE0-D3(BJ) and 86.0 in r²SCAN-D4. As free-energy barriers, in ωB97M-V, 8 differences between them of over 0.2 eV (0.68 on average) were 29% off, and 100% had the right sign. So ωB97M-V missed our pass mark (tenfold, with differences under 50% off and 85% right in sign). No transition metal's rate was checked, nor the slowing at low pressure."], "members": [{"member": "ZrCp2Cl2", "note": "In ωB97M-V at 300 °C the fastest is ZrCp2Cl2 → ZrCpCl2 + Cp, which has only a ceiling. It's for single molecules, with no oligomer counted.", "ωB97M-V": -12.6, "PBE0-D3(BJ)": -11.8, "r²SCAN-D4": -10.7, "ωB97M(2)": -13.9}, {"member": "MoCp2Cl2", "note": "In ωB97M-V at 300 °C the fastest is MoCp2Cl2 → MoCpCl2 + Cp, which has only a ceiling. It's for single molecules, with no oligomer counted. Its own record has doubts.", "ωB97M-V": -0.6, "PBE0-D3(BJ)": 0.2, "r²SCAN-D4": 1.2, "ωB97M(2)": -5.7, "CCSD(T)": -3.8}, {"member": "HfCp2Cl2", "note": "In ωB97M-V at 300 °C the fastest is HfCp2Cl2 → HfCpCl2 + Cp, which has only a ceiling. It's for single molecules, with no oligomer counted.", "ωB97M-V": -14.3, "PBE0-D3(BJ)": -13.0, "r²SCAN-D4": -11.7, "ωB97M(2)": -15.8}], "agreement": {"margin": 0.5, "all methods": {"on_each_member's_sign": {"agree": 2, "disagree": 1}, "on_each_pair's_order": {"agree": 3, "disagree": 0}}, "PBE0-D3(BJ) against ωB97M-V": {"on_each_member's_sign": {"agree": 2, "disagree": 0, "too_close_to_tell": 1}, "on_each_pair's_order": {"agree": 3, "disagree": 0}, "mean_difference": 0.967, "mean_absolute_difference_as_percent_of_the_mean_size": 10.5, "mean_absolute_difference_in_changes_between_members_as_percent_of_their_mean_size": 3.6}, "r²SCAN-D4 against ωB97M-V": {"on_each_member's_sign": {"agree": 2, "disagree": 1}, "on_each_pair's_order": {"agree": 3, "disagree": 0}, "mean_difference": 2.1, "mean_absolute_difference_as_percent_of_the_mean_size": 22.9, "mean_absolute_difference_in_changes_between_members_as_percent_of_their_mean_size": 5.8}, "ωB97M(2) against ωB97M-V": {"on_each_member's_sign": {"agree": 3, "disagree": 0}, "on_each_pair's_order": {"agree": 3, "disagree": 0}, "mean_difference": -2.63, "mean_absolute_difference_as_percent_of_the_mean_size": 28.7, "mean_absolute_difference_in_changes_between_members_as_percent_of_their_mean_size": 27.7}}}]}